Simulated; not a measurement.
{"formula": "LiYbCu2P2", "space_group": "P-3m1", "property": "magnetic ground state among collinear orders", "method": {"name": "r²SCAN", "program": "dft", "known_error": "On compounds of Ce, Yb and the actinides in our tests, it told rightly whether a magnet has a net moment or is an antiferromagnet in 29 of 41, and gave moments to 30 of 43 that have no magnetic order."}, "notes": ["The moments are spins alone, and a site's is that within a sphere whose radius is about 0.4 of its atom's shortest bond.", "The values with spin–orbit coupling rest on a further run, with no atom moved and the spins started along c. All the others leave it out.", "r²SCAN binds trivalent Yb too weakly, by about 0.6 eV for each Yb atom beyond its usual error, and divalent YbCl₂ by 0.4, in our tests against measurement. It also puts Yb's filled 4f levels too high, which narrows the gap of a compound of divalent Yb or closes it."], "caution": "Some of these results are doubtful; see the notes after them.", "values": {"magnetic_order": "antiferromagnetic", "kind_of_order_is_decided_in_this_method": true, "net_moment_μB_per_formula_unit": 0.0, "site_moments_μB": {"Yb": [0.36, -0.36]}, "with_spin_orbit": {"sizes_of_spin_moments_μB": {"Yb": 0.23}}, "without_it_on_the_same_k_points": {"sizes_of_spin_moments_μB": {"Yb": 0.38}}, "list_of_orders": [{"order": "the ground state's order (spins opposed in 2/3 of the Yb–Yb pairs at 3.96 Å and none at 6.54 Å)", "energy_meV_per_magnetic_atom": -5.6}, {"order": "spins opposed in 2/3 of the Yb–Yb pairs at 3.96 Å and all at 6.54 Å", "energy_meV_per_magnetic_atom": -5.2}, {"order": "spins opposed in none of the Yb–Yb pairs at 3.96 Å and all at 6.54 Å", "energy_meV_per_magnetic_atom": -2.0}, {"order": "parallel spins", "energy_meV_per_magnetic_atom": 0}]}, "structure": {"cell": {"a": 3.955, "c": 6.537}, "sites": [["Li", "1a", 0, 0, 0], ["Yb", "1b", 0, 0, 0.5], ["Cu", "2d", "1/3", "2/3", 0.1642], ["P", "2d", "1/3", "2/3", 0.7641]], "relaxed_in": "r²SCAN", "starting_structure": "a calculated one from the Materials Project"}, "ground_state": {"method": "r²SCAN", "program": "dft", "energy_above_hull_meV_per_atom": 0}, "notes_on_the_results": {"notes": ["By their coarse meshes of k-points, the list's energies can be several meV off.", "Spins are opposed in 2/3 of the Yb–Yb pairs at 3.96 Å. The spins form alternating (100) layers, 3.4 Å apart. DFT often gives a metal weak moments that the real one lacks, so this one's may not be real.", "This is the lowest state found from five collinear starts. The list's distances and energies, per Yb, are from rougher runs with fewer k-points, on the structure relaxed from parallel spins. With the full k-points, and relaxed only where that promised a gain, this state lies 4.6 meV per Yb below parallel spins. Relaxing this order promised next to no gain, so its structure is the one to which the parallel start relaxed. The list leaves out the state without moments, which lies at +4.9.", "Spin–orbit coupling takes the ground state's density of states at the Fermi level from 0.69 to 0.98 per eV per atom. So large a change may come from a sharp peak, and is then unreliable."]}}